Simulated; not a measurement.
{"subject": "Diffusion of one Pd adatom on bare ZrN(100)", "series": ["Adatoms on bare ZrN(100), in which the adatom changes", "Pd adatoms on bare faces of compounds and semiconductors, in which the substrate changes"], "substrate": "The cell has Zr₃₆N₃₆ and one adatom, in 9.71 × 9.71 Å at 90°, and is 22.4 Å high. The slab was cut from the bulk crystal, with 4 atomic layers. The lowest 2 are held at the bulk's places. Its lattice constants are r²SCAN+rVV10's. The clean slab was relaxed in each semilocal method, also from one random shake, which found nothing lower by over 0.02 eV.", "method": {"r²SCAN+rVV10": "Plane-wave PAW in the DFT code, with a cutoff of 510 eV (the middle of a smooth one), 3 × 3 k-points centred on Γ, Gaussian smearing of 0.15 eV extrapolated to zero, and a dipole correction. Spin is collinear, with a free moment. Each site and saddle is converged to 0.03 eV/Å on DFT's own forces, and each saddle's DFT curvature along its path is negative or nearly zero, unless a doubt says otherwise. Forces had an SCF tolerance of 1e-6 eV an atom, which is looser than the default. Each energy had the default, and the program's search for lower electronic states.", "rev-vdW-DF2": "Converged in the same way in the same cell, with a cutoff of 510 eV. Its points began at r²SCAN+rVV10's, and it had no search of its own for other sites or paths.", "RPBE": "Converged in the same way in the same cell, with a cutoff of 510 eV. Its points began at r²SCAN+rVV10's, and it had no search of its own for other sites or paths.", "search": "The learned potential PET-MAD-S v1.6.0, corrected to this case's 17 r²SCAN+rVV10 points, proposed the structures. From 6 unlike places it found 2 sites and traced 2 paths between sites. Exchange with the surface's atoms isn't covered. Every energy here is DFT's, but which sites a saddle joins, and the stability of each point in other directions, rest on that corrected potential.", "left_out": "The energies have no zero-point or thermal part, and no spin–orbit coupling. The cell is neutral, and the surface has no defects but those named."}, "known_errors": ["Against 87 measured barriers on flat faces, mostly of metals, r²SCAN+rVV10's median error is 26% (0.08 eV), more often too high than too low, which misses our mark of 20%. Between cases that share an adatom or a substrate and differ by over 0.1 eV, it has the right order in 169 of 186 pairs, with a mean error of 47% of the mean difference. The measurements have errors too, and those of different laboratories sometimes differ severalfold. Only 9 of them aren't on metals (Ge(001), Si(001), TiO2(110), graphene), and there the median error is 31% (0.09 eV), or 26% in PBEsol.", "Against 26 measured adsorption energies of metal atoms, nearly all on metals, r²SCAN+rVV10's median error is 26% (0.53 eV; always guessing the measured median gives 15%), and it binds too strongly in 21. That misses our mark of 10%.", "A harder search from other starts, begun on another potential, was made for 19 random cases of this sort (4 slower ones, on the less symmetric faces above all, had not ended, and may do worse). It changed 1 of 18 barriers by over 0.03 eV (+0.12 eV), and 3 more had a value in only one of the searches. Rearranged structures are only met by chance, and it met one over 0.1 eV below the usual search's lowest in 4 of those cases. In one its lowest site was 0.1 eV (3%) lower.", "Thicker or wider slabs of this sort weren't tried with an adatom."], "meanings": "An adsorption energy is from the clean slab and the free atom, and is negative where the atom binds. A barrier for hopping is the highest saddle on the lowest route that was found from the adatom's lowest site to a copy of it, less that site's energy. A structure counts as rearranged, and not as a site, if an atom of the slab has left its place, or if the adatom lies over 2 Å below where it would touch the slab from above (by covalent radii).", "doubts": ["Some of these results are doubtful; see the notes after them."], "energies_eV": {"barrier for hopping, in the easiest direction": {"r²SCAN+rVV10": 0.185, "rev-vdW-DF2": 0.153, "RPBE": 0.064}, "adsorption energy": {"r²SCAN+rVV10": -3.478, "rev-vdW-DF2": -3.145, "RPBE": -2.385}}, "agreement_between_methods": ["The barrier for hopping spans 0.121 eV among these 3 methods, or 90% of their mean size.", "The adsorption energy spans 1.093 eV among these 3 methods, or 36% of their mean size.", "They agree on the sign of each energy that more than one of them gives."], "rates_per_second": {"about": "At 25, 100, 250 and 400 °C, for crossing one copy of that saddle from the site that its barrier counts from, by transition-state theory with no tunnelling or recrossing. Every method takes r²SCAN+rVV10's prefactors, which treat the adatom alone, on a held slab, as a quantum harmonic oscillator. The prefactors haven't been checked against measurements, and an error of 0.1 eV in a barrier changes a rate 49-fold at 25 °C and 5.6-fold at 400 °C.", "hopping, in the easiest direction": {"prefactor": "1.0e12, 1.0e12, 1.0e12, 1.0e12 (from vibrations of 1.2, 1.2 and 5.0 THz at the site, and 1.8 and 4.0 THz across the saddle)", "note": "The barrier is under 3 kT from 25 °C in RPBE, and from 400 °C in rev-vdW-DF2. The motion is then no longer by separate hops, and the rate is only a scale.", "r²SCAN+rVV10": "7.7e8, 3.3e9, 1.7e10, 4.2e10", "rev-vdW-DF2": "2.7e9, 8.8e9, 3.4e10, 7.3e10", "RPBE": "8.5e10, 1.4e11, 2.5e11, 3.4e11", "fastest_over_slowest": "1.1e2, 43, 15, 8.1"}}, "routes_in_r²SCAN+rVV10": {"barrier for hopping, in the easiest direction": "Routes of this height span the whole plane. On the corrected potential one of them has 2 moves, of 1.7 and 1.6 Å, and advances by (-3.2, 0.0) Å."}, "sites_and_saddles_in_r²SCAN+rVV10": {"lowest site": {"nearest_neighbours_A": "1 N at 2.07, 4 Zr at 3.01", "height_over_the_clean_slab's_outermost_atom_A": 1.86, "most_displaced_atom_of_the_slab": "N, by 0.22 Å", "adatom's_Bader_charge_e": -0.68, "adatom's_Hirshfeld_moment_muB": 0.6, "cell's_moment_muB": 0.33, "change_in_the_work_function_eV": 0.99, "atoms_around_the_adatom_A": "Pd 0.00 0.00 0.00; N 0.00 0.00 -2.07; Zr 1.63 -1.63 -1.93; Zr 1.63 1.63 -1.93; Zr -1.64 -1.63 -1.93; Zr -1.64 1.63 -1.93; N 3.24 0.00 -1.88; N 0.00 -3.24 -1.88; N 0.00 3.24 -1.88; N -3.25 0.00 -1.88"}, "saddle of the hop": {"energy_over_the_lowest_site_eV": 0.185, "nearest_neighbours_A": "1 N at 2.60, 2 Zr at 2.68", "height_over_the_clean_slab's_outermost_atom_A": 2.11, "most_displaced_atom_of_the_slab": "N, by 0.20 Å", "adatom's_Bader_charge_e": -0.83, "adatom's_Hirshfeld_moment_muB": 0.0, "change_in_the_work_function_eV": 1.08, "adatom's_rough_share_of_the_motion_along_the_path": 0.97, "atoms_around_the_adatom_A": "Pd 0.00 0.00 0.00; N -1.23 0.00 -2.29; Zr 0.50 -1.61 -2.08; Zr 0.50 1.61 -2.08; N 2.19 0.00 -2.23; Zr -2.75 -1.62 -2.24; Zr -2.75 1.62 -2.24; N -1.11 -3.23 -2.13; N -1.11 3.23 -2.13"}, "other site 1": {"energy_over_the_lowest_site_eV": 0.176, "nearest_neighbours_A": "2 Zr at 2.67", "height_over_the_clean_slab's_outermost_atom_A": 2.18, "most_displaced_atom_of_the_slab": "Zr, by 0.19 Å", "adatom's_Bader_charge_e": -0.86, "adatom's_Hirshfeld_moment_muB": 0.0, "change_in_the_work_function_eV": 1.06, "atoms_around_the_adatom_A": "Pd 0.00 0.00 0.00; Zr -1.60 0.00 -2.13; Zr 1.60 0.00 -2.13; N 0.00 -1.71 -2.34; N 0.00 1.71 -2.34; N -3.22 -1.61 -2.19; N 3.22 -1.61 -2.19; N -3.22 1.61 -2.19; N 3.22 1.61 -2.19"}}, "clean_surface": {"work_function_eV": {"r²SCAN+rVV10": 2.27, "rev-vdW-DF2": 2.72, "RPBE": 2.16}, "top_layer's_d_band_centre_from_the_Fermi_level_eV": {"r²SCAN+rVV10": {"Zr": 1.39}}}, "free_atom": {"moment_muB": {"r²SCAN+rVV10": 0.0, "rev-vdW-DF2": 0.0, "RPBE": 0.0}}, "notes_on_the_results": {"doubts": ["For the lowest site, saddle of the hop, other site 1 and clean slab, the program warned in r²SCAN+rVV10 that some electron density remains in the middle of the vacuum.", "For the lowest site, saddle of the hop, other site 1 and clean slab, the program warned in rev-vdW-DF2 that some electron density remains in the middle of the vacuum.", "For the lowest site, saddle of the hop, other site 1 and clean slab, the program warned in RPBE that some electron density remains in the middle of the vacuum."]}, "run_times": ["r²SCAN+rVV10 relaxation of a clean slab (72 atoms): 314 s on 16 vCPUs (AMD EPYC).", "search for sites and paths on the learned potential PET-MAD-S v1.6.0 (73 atoms): 60 s on 8 vCPUs (AMD EPYC).", "r²SCAN+rVV10 single points that steer the search in the DFT code, 3 runs (73 atoms): 17 s each on one H100.", "search for sites and paths on the learned potential PET-MAD-S v1.6.0, corrected to the DFT points so far, 2 runs (73 atoms): 99 to 120 s each on 8 vCPUs (Intel Xeon).", "r²SCAN+rVV10 points that settle a minimum, and its search for lower states, in the DFT code, 2 runs (73 atoms): 60 to 63 s each on one H100.", "r²SCAN+rVV10 points that settle a saddle, and its search for lower states, in the DFT code (73 atoms): 77 s on one H100.", "r²SCAN+rVV10 single point of a clean slab, with the search for lower states, in the DFT code (72 atoms): 300 s on 16 vCPUs (AMD EPYC).", "r²SCAN+rVV10 states of a free atom in the DFT code (1 atoms): 108 s on 8 vCPUs (AMD EPYC).", "r²SCAN+rVV10 single points for the adatom's vibrations in the DFT code, 2 runs (73 atoms): 33 to 37 s each on one H100.", "rev-vdW-DF2 relaxation of a clean slab, 2 runs (72 atoms): 18 to 188 s each on 16 vCPUs (AMD EPYC).", "rev-vdW-DF2 single point of a clean slab, with the search for lower states, in the DFT code (72 atoms): 168 s on 16 vCPUs (AMD EPYC).", "rev-vdW-DF2 states of a free atom in the DFT code (1 atoms): 38 s on 8 vCPUs (AMD EPYC).", "rev-vdW-DF2 points that settle a minimum, and its search for lower states, in the DFT code, 2 runs (73 atoms): 35 to 36 s each on one H100.", "rev-vdW-DF2 points that settle a saddle, and its search for lower states, in the DFT code (73 atoms): 49 s on one H100.", "RPBE relaxation of a clean slab, 2 runs (72 atoms): 15 to 161 s each on 16 vCPUs (AMD EPYC).", "RPBE single point of a clean slab, with the search for lower states, in the DFT code (72 atoms): 232 s on 16 vCPUs (AMD EPYC).", "RPBE states of a free atom in the DFT code (1 atoms): 17 s on 8 vCPUs (AMD EPYC).", "RPBE points that settle a minimum, and its search for lower states, in the DFT code, 2 runs (73 atoms): 36 to 46 s each on one H100.", "RPBE points that settle a saddle, and its search for lower states, in the DFT code (73 atoms): 38 s on one H100."]}